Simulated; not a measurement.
{"formula": "SrAu2Al", "space_group": "Pnma", "property": "surface energy and work function", "of": {"face": "(1 0 0)", "termination": "Au, with SrAu at 0.41 Å beneath it as cut"}, "method": {"name": "r²SCAN on a slab", "program": "dft", "known_error": "In our r²SCAN tests, work functions were 0.2 eV too low on average and up to 0.7 (37 faces of 16 crystals), and five elements' mean surface energies within 21% of measurement; compounds' are untested."}, "notes": ["The surface stress is rough: in our test on one face of a metal, it went from 0.8 to 1.9 N/m with the mesh and the thickness.", "The cut breaks 20.6 Sr–Au (3.29 to 3.47 Å), 12.3 Sr–Al (3.52 to 3.68 Å), 8.2 Au–Au (2.88 Å) and 4.1 Au–Al (2.66 Å) bonds per nm², for the two new faces together.", "The slab is bare and stoichiometric. A learned potential (PET-OMat) chose its cut and starting positions, from which r²SCAN relaxed it. A reconstruction may have been missed, and no other thickness was tried.", "The values leave out spin–orbit coupling."], "caution": "The crystal's structure or ground state is in some doubt; see the notes after the results.", "structure": {"cell": {"a": 7.587, "b": 4.506, "c": 10.782}, "sites": [["Sr", "4c", 0.1497, 0.25, 0.1332], ["Au", "4c", 0.1457, 0.25, 0.8029], ["Au", "4c", 0.2016, 0.25, 0.4306], ["Al", "4c", 0.4696, 0.25, 0.8972]], "relaxed_in": "r²SCAN", "starting_structure": "a guess, made by putting other elements into another crystal's structure, and relaxing or resizing it with learned potentials", "slab": {"atoms": 32, "thickness_A": 15.2, "surface_cell": {"a": 4.51, "b": 10.78, "gamma": 90.0}}}, "values": {"surface_energy_J_per_m2": 1.0, "work_function_eV": 3.55, "tensile_surface_stress_averaged_over_directions_N_per_m": 0.6, "outer_atoms_move_out_from_slab_middle_A": {"Au": -0.08}}, "ground_state": {"method": "r²SCAN", "program": "dft", "energy_above_hull_meV_per_atom": 0, "magnetic_order": "none"}, "notes_on_the_results": {"notes": ["The remaining notes are on the crystal's structure and ground state.", "Learned potentials relaxed some other structures of this formula and put them higher, and DFT didn't calculate them, so one may still be lower."]}, "run_times": {"this_property": ["The learned potential PET-OMat, first guess at the structure, which DFT may not use (16 atoms): 11 s on 4 vCPUs (AMD EPYC).", "The learned potential PET-OMat, screening and relaxations of candidate slabs, 4 runs (at most 112 atoms): from 30 s (1 face) to 4.0 min (15 faces) on 16 vCPUs (AMD EPYC), summing to 6.4 min.", "r²SCAN relaxation in a fixed cell, 4 runs (cell with vacuum): from 24 s (32 atoms, 24 k-points, 4 steps) to 42 s (32 atoms, 32 k-points, 4 steps) on 16 vCPUs, summing to 2.1 min.", "r²SCAN single point, 7 runs: from 31 s to 2.2 min (both of those: 32 atoms, 60 k-points, cell with vacuum) on 16 vCPUs, summing to 7.5 min.", "Together these used 4.3 vCPU-hours.", "These runs were for 4 cuts of its faces together."]}}